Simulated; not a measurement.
{"formula": "Ni5Pd12Pt", "space_group": "C2/m", "property": "magnetic ground state among collinear orders", "method": {"name": "r²SCAN", "program": "dft", "known_error": "On metals of V to Ni other than oxides and halides in our tests, it told rightly whether a magnet has a net moment or is an antiferromagnet in 82 of 96, made strong magnets' net moments 14% too large on average, and gave moments to 13 of 22 that have no magnetic order. Its competing phases and elements may have used any of our builds. Put on one zero, their energies agreed within 0.13 meV per atom in nine of ten, but about one magnetic run in fifty ended in another state."}, "notes": ["The moments are spins alone, and a site's is that within a sphere whose radius is about 0.4 of its atom's shortest bond.", "A label such as Ni1 counts that element's sites, in the structure's order.", "The values with spin–orbit coupling rest on a further run, with no atom moved and the spins started along c. All the others leave it out.", "Moments that are too large can reverse the polarisation's sign, as they do in iron.", "In our tests r²SCAN made most magnetic metals' net moments too large, a few by over half. A weak moment can be several times too large, and even a large one may not be real."], "caution": "Some of these results are doubtful; see the notes after them.", "values": {"magnetic_order": "ferromagnetic", "kind_of_order_is_decided_in_this_method": true, "net_moment_μB_per_formula_unit": 9.15, "magnetisation_T": 0.42, "site_moments_μB": {"Ni1": 1.19, "Ni2": 1.15, "Ni3": 1.17, "Pd1": 0.27, "Pd2": 0.29, "Pd3": 0.31, "Pd4": 0.28, "Pt": 0.36}, "spin_polarisation_at_fermi_level_percent": -68, "with_spin_orbit": {"sizes_of_spin_moments_μB": {"Ni": 1.16, "Pd": 0.29, "Pt": 0.35}, "net_spin_moment_μB_per_formula_unit": 9.02}, "without_it_on_the_same_k_points": {"sizes_of_spin_moments_μB": {"Ni": 1.18, "Pd": 0.29, "Pt": 0.36}, "net_spin_moment_μB_per_formula_unit": 9.22}, "list_of_orders": [{"order": "parallel spins with another filling of the orbitals", "energy_meV_per_magnetic_atom": -11.8}, {"order": "parallel spins", "energy_meV_per_magnetic_atom": 0}, {"order": "spins opposed in none of the Ni1–Ni2 pairs at 2.71 Å, none of the Ni2–Ni3 pairs at 2.77 Å, none of the Ni3–Ni3 pairs at 4.59 Å and half of the Ni1–Ni3 pairs at 4.73 Å", "energy_meV_per_magnetic_atom": 19.3}, {"order": "spins opposed in all of the Ni1–Ni2 pairs at 2.71 Å, none of the Ni2–Ni3 pairs at 2.77 Å, none of the Ni3–Ni3 pairs at 4.59 Å and all of the Ni1–Ni3 pairs at 4.73 Å", "energy_meV_per_magnetic_atom": 45}]}, "structure": {"cell": {"a": 13.895, "b": 8.272, "c": 4.607, "beta": 107.53}, "sites": [["Ni", "2a", 0, 0, 0], ["Ni", "4i", 0.1655, 0, 0.4936], ["Ni", "4i", 0.3335, 0, 0.0064], ["Pd", "4g", 0, 0.3329, 0], ["Pd", "4h", 0, 0.1608, 0.5], ["Pd", "8j", 0.1663, 0.1594, 0.9963], ["Pd", "8j", 0.1695, 0.3377, 0.4979], ["Pt", "2d", 0, 0.5, 0.5]], "relaxed_in": "r²SCAN", "starting_structure": "a calculated one from the Alexandria database"}, "ground_state": {"method": "r²SCAN", "program": "dft", "energy_above_hull_meV_per_atom": 41}, "notes_on_the_results": {"notes": ["By their coarse meshes of k-points, the list's energies can be several meV off.", "The polarisation is averaged over about 0.1 eV, and is negative since it favours the minority spin.", "This is the lowest state found from 30 collinear starts. The list's distances and energies, per Ni, are from rougher runs with fewer k-points, on the structure relaxed from parallel spins. With the two compared states relaxed and with the full k-points, the best other state of short period (spins opposed in none of the Ni1–Ni2 pairs at 2.71 Å, none of Ni2–Ni3 at 2.77 Å, all of Ni3–Ni3 at 4.59 Å and half of Ni1–Ni3 at 4.73 Å) lies 21 meV per Ni higher. An order that turns over less often, as with two layers up and two down, or unevenly, as with one spin in four, lies closer to parallel spins, at +17.7 meV per Ni with the full k-points, but isn't counted as the best other state. The list leaves out further states, from +21 up."]}}